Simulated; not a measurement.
{"formula": "In2ZrS3", "space_group": "P2_1/m", "property": "band gap under pressure", "method": {"name": "r²SCAN+rVV10, from cells of slightly less and more volume with the shape and atoms relaxed, at 0 K", "program": "dft", "known_error": "In our tests of r²SCAN on nine mostly stiff crystals without moments, the gap's dE/d ln V was on average 1.0 eV from the measured one and its dE/dP 7 meV per GPa, though a soft crystal's error per GPa can be many times that."}, "notes": ["Its molecules, chains or layers are only weakly bound to one another, so the modulus, and any slope per GPa, is rough."], "caution": "Some of these results are doubtful; see the notes after them.", "values": {"gap_slope_with_pressure_meV_per_GPa": -201, "gap_slope_with_log_volume_eV": 4.69, "least_direct_gap_slope_with_log_volume_eV": null, "hydrostatic_bulk_modulus_GPa": 23.3}, "structure": {"cell": {"a": 8.875, "b": 3.709, "c": 9.068, "beta": 99.95}, "sites": [["In", "2e", -0.0043, 0.25, 0.1807], ["In", "2e", 0.751, 0.25, 0.5501], ["Zr", "2e", 0.4094, 0.25, 0.8257], ["S", "2e", 0.1516, 0.25, 0.6613], ["S", "2e", 0.4959, 0.25, 0.3281], ["S", "2e", 0.6767, 0.25, 0.0057]], "relaxed_in": "r²SCAN+rVV10", "starting_structure": "a guess, made by putting other elements into another crystal's structure, and relaxing or resizing it with learned potentials"}, "ground_state": {"method": "r²SCAN+rVV10", "program": "dft", "energy_above_hull_meV_per_atom": 32, "band_gap_eV": 0.2, "magnetic_order": "none"}, "notes_on_the_results": {"notes": ["With 1% less and more volume (steps of 0.01 in ln V), and the shape and atoms relaxed, the pressure changes by +0.24 and −0.22 GPa, which is a bulk modulus of 23.3 GPa. Each 1% of volume changes a by 0.44%, b by 0.17% and c by 0.45%, and the angles too.", "The r²SCAN+rVV10 gap changes by −47 meV when squeezed and by +47 meV when stretched, so dE/d ln V is 4.69 eV and dE/dP is −201.4 meV per GPa.", "The least direct gap changes by −45 meV when squeezed and by +52 meV when stretched. Those make no single slope. The squeezed side alone gives a dE/d ln V of 4.47 eV and the stretched side 5.16, and neither counts as a result.", "The remaining notes are on the crystal's structure and ground state.", "The crystal's relaxation moved far from the starting structure.", "In r²SCAN+rVV10, a gap as narrow as this crystal's is often half the real one, or less."]}, "run_times": {"this_property": ["r²SCAN+rVV10 relaxation in a fixed cell, 7 runs (12 atoms, 150 k-points): from 9 s (1 step) to 33 s (6 steps) on 16 vCPUs (AMD EPYC), summing to 2.1 min.", "r²SCAN+rVV10 single point with band energies, 3 runs (12 atoms, bands at 151 k-points): from 9 s (84 k-points) to 12 s (90 k-points) on 16 vCPUs (AMD EPYC), summing to 32 s.", "Together these used 42 vCPU-minutes."]}}